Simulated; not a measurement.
{"formula": "MnSb2Te4", "space_group": "C2/m", "property": "band gap and magnetic moments under pressure", "method": {"name": "r²SCAN+rVV10, from cells of slightly less and more volume with the shape and atoms relaxed, at 0 K", "program": "dft", "known_error": "In our tests of r²SCAN on nine mostly stiff crystals without moments, the gap's dE/d ln V was on average 1.0 eV from the measured one and its dE/dP 7 meV per GPa, though a soft crystal's error per GPa can be many times that, and those tests say nothing of a magnet's slopes."}, "notes": ["The slopes leave out spin–orbit coupling, which can change them.", "The remaining notes are on the crystal's structure and ground state.", "Without a U, the gap in r²SCAN+rVV10 of a compound with moments on an open d shell can be several times too narrow.", "r²SCAN+rVV10 can choose the wrong magnetic order, or give one to a crystal that really has none."], "caution": "Some of these results are doubtful; see the notes after them.", "values": {"gap_slope_with_pressure_meV_per_GPa": null, "gap_slope_with_log_volume_eV": null, "least_direct_gap_slope_with_log_volume_eV": 2.03, "log_moment_slope_with_log_volume": 0.06, "hydrostatic_bulk_modulus_GPa": 26.5}, "structure": {"cell": {"a": 14.109, "b": 4.247, "c": 16.138, "beta": 115.37}, "sites": [["Mn", "2a", 0, 0, 0], ["Mn", "2d", 0, 0.5, 0.5], ["Sb", "4i", 0.1507, 0, 0.3789], ["Sb", "4i", 0.2229, 0, 0.8666], ["Te", "4i", 0.1571, 0, 0.5601], ["Te", "4i", 0.1601, 0, 0.1777], ["Te", "4i", 0.3866, 0, 0.0476], ["Te", "4i", 0.4906, 0, 0.3187]], "relaxed_in": "r²SCAN+rVV10", "starting_structure": "a guess, made by putting other elements into another crystal's structure, and relaxing or resizing it with learned potentials"}, "ground_state": {"method": "r²SCAN+rVV10", "program": "dft", "energy_above_hull_meV_per_atom": 15, "band_gap_eV": 0.73, "band_gap_with_spin_orbit_eV": 0.64, "magnetic_order": "antiferromagnetic"}, "notes_on_the_results": {"notes": ["With 2% less and more volume (steps of 0.02 in ln V), and the shape and atoms relaxed, in the same magnetic order, the pressure changes by +0.57 and −0.49 GPa, which is a bulk modulus of 26.5 GPa. Each 1% of volume changes a by 0.26%, b by 0.16% and c by 0.52%, and the angles too.", "The r²SCAN+rVV10 gap changes by +3 meV when squeezed and by +6 meV when stretched. Those make no single slope. The squeezed side alone gives a dE/d ln V of −0.13 eV and the stretched side 0.30, and neither counts as a result.", "The least direct gap changes by −37 meV when squeezed and by +44 meV when stretched, so its dE/d ln V is 2.03 eV and its dE/dP is −76.4 meV per GPa.", "The integral of the spin density's size, which is 0.71 μB per atom, changes by −0.12% when squeezed and by +0.10% when stretched, so d ln m/d ln V is 0.06.", "The remaining notes are on the crystal's structure and ground state.", "Another structure of this formula, one built by analogy in space group R-3m, lies 7 meV per atom below the crystal."]}, "run_times": {"this_property": ["r²SCAN+rVV10 relaxation in a fixed cell, 9 runs (28 atoms, 48 k-points, spin-polarised): from 42 s (3 steps) to 3.8 min (5 steps) on 16 vCPUs, summing to 17 min.", "r²SCAN+rVV10 single point with band energies, 3 runs (28 atoms, 48 k-points, spin-polarised): from 66 s (bands at 37 k-points) to 93 s (bands at 38 k-points) on 16 vCPUs (Intel Xeon), summing to 3.8 min.", "Together these used 5.7 vCPU-hours."]}}